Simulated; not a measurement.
{"formula": "SrIn2I4", "space_group": "C2/m", "property": "relaxed structure and formation energy", "method": {"name": "r²SCAN+rVV10", "program": "our DFT code"}, "notes": ["A learned potential took the relaxation's first steps, and DFT finished it. No distortion of lower symmetry was looked for, except any that an order of spins or orbitals brings, so the crystal may be unstable against one.", "The values with spin–orbit coupling rest on a further run, with no atom moved. All the others leave it out. In our tests on six compounds, our DFT code and VASP differed by 0.01 eV per atom on average in the coupling's effect on the formation energy.", "The hull is built from a list of measured and predicted phases of these elements, in the same method. Most of those were relaxed by a learned potential and then loosely by DFT, which in a few left the potential's cell as it was.", "A label such as I1 counts that element's sites, in the structure's order.", "The formation energy is relative to fcc Sr (ferromagnetic in r²SCAN+rVV10, unlike the real metal; the moments lower that metal by about 8 meV per Sr atom), fcc In and solid I₂.", "Our list of phases has no other structure of this formula, so none was compared.", "The gap of a halide in r²SCAN+rVV10 is typically 25 to 35% too narrow, by our tests."], "values": {"formation_energy_eV_per_atom": -1.091, "energy_above_hull_meV_per_atom": 40, "cohesive_energy_eV_per_atom": 2.96, "band_gap_eV": 2.45, "gap_is_direct": false, "least_direct_gap_eV": 2.66, "density_g_per_cm3": 4.69, "volume_Å3_per_atom": 41.76, "magnetic_order": "none", "formation_energy_with_spin_orbit_eV_per_atom": -1.074, "band_gap_with_spin_orbit_eV": 2.39, "least_direct_gap_with_spin_orbit_eV": 2.6, "dimensions_of_bonding": 3, "is_polar": false, "nearest_neighbours_Å": {"In–In": 3.21, "Sr–I": 3.23}, "neighbours": {"Sr": "6 I (2 at 3.23 and 4 at 3.28 Å) [SrI₆ octahedron]", "In": "1 In at 3.21 Å and 5 I (2 at 3.28, 1 at 3.30 and 2 at 3.67 Å) [2 more I at 4.07 Å]", "I1": "1 Sr at 3.23 Å and 2 In at 3.28 Å", "I2": "2 Sr at 3.28 Å and 3 In (1 at 3.30 and 2 at 3.67 Å)"}, "lowest_mixture_of_other_formulas": [{"formula": "InI", "space_group": "Cmcm", "share_of_atoms": 0.571, "formation_energy_eV_per_atom": -0.522, "structure_is_from": "the Materials Project"}, {"formula": "SrI2", "space_group": "Pnma", "share_of_atoms": 0.429, "formation_energy_eV_per_atom": -1.944, "structure_is_from": "the Materials Project"}], "energy_above_that_mixture_meV_per_atom": 40}, "structure": {"cell": {"a": 15.243, "b": 4.735, "c": 10.354, "beta": 128.53}, "sites": [["Sr", "2a", 0, 0, 0], ["In", "4i", 0.4108, 0, 0.302], ["I", "4i", 0.0856, 0, 0.3746], ["I", "4i", 0.324, 0, 0.9203]], "relaxed_in": "r²SCAN+rVV10", "before_relaxation": {"source": "a calculated one from the Alexandria database", "space_group": "C2/m", "cell": {"a": 15.944, "b": 4.815, "c": 10.48, "beta": 126.8}, "sites": [["Sr", "2a", 0, 0, 0], ["In", "4i", 0.4013, 0, 0.2939], ["I", "4i", 0.0674, 0, 0.3613], ["I", "4i", 0.3314, 0, 0.9223]]}}, "notes_on_the_results": {"notes": ["Through its 6 I, Sr shares edges with 2 Sr and 6 In, and corners with 4 In. Through its 5 I, In shares edges with 3 Sr and 4 In, and corners with 2 Sr.", "No moments survive from a start with parallel spins.", "The band gap is indirect, from Γ to the zone-boundary point k = (1, 0, −0.5). The least direct gap lies at a point near k = (0.37, 0, −0.27). Here k is in the reciprocal axes of the conventional cell."], "on_the_method": {"known_error": "On compounds with a large volume per atom in our tests, it missed measured formation enthalpies by 0.06 eV per atom and volumes by 1.7% on average. Its competing phases and elements may have used any of our builds. Put on one zero, their energies agreed within 0.13 meV per atom in nine of ten, but about one magnetic run in fifty ended in another state."}}, "run_times": {"relaxation_and_ground_state": ["The learned potential PET-MAD, first guess at the structure, which DFT may not use (7 atoms): 11 s on 4 vCPUs (AMD EPYC).", "Our DFT code, r²SCAN+rVV10 single point, 2 runs (7 atoms): 12 s (24 k-points) and 22 s (36 k-points, spin-polarised) on 4 vCPUs (Intel Xeon).", "Our DFT code, r²SCAN+rVV10 relaxation (7 atoms, 36 k-points, 9 steps): 32 s on 4 vCPUs (Intel Xeon).", "Our DFT code, r²SCAN+rVV10 relaxation (7 atoms, 144 k-points, 2 steps): 9 s on 16 vCPUs (Intel Xeon).", "Our DFT code, r²SCAN+rVV10 single point with band energies (7 atoms, 40 k-points, bands at 87 k-points): 18 s on 16 vCPUs (AMD EPYC).", "Our DFT code, r²SCAN+rVV10 single point with band energies, 2 runs (7 atoms, 40 k-points): 12 s (bands at 11 k-points) and 18 s (bands at 32 k-points) on 4 vCPUs (Intel Xeon).", "Our DFT code, r²SCAN+rVV10+SOC single point with band energies (7 atoms, 24 k-points, bands at 13 k-points): 12 s on 16 vCPUs (Intel Xeon).", "Together these used 18 vCPU-minutes."]}}